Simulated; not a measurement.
{"material": "amorphous SiO₂/largely crystalline HfO₂ with an oxide layer of 75% B and 25% Hg", "family": "dipole layers between amorphous silica and largely crystalline hafnia", "design": {"dopant": "Hg", "codopant": "B", "share": 75}, "added_cations_1e14_per_cm2": {"B": 5.44, "Hg": 1.81}, "method": "Learned potentials made this structure. NEP89 quenched the two films, and PET-MAD relaxed them, and then, with every mass set to 25 u, melted the middle of the stack at 5000 K, held it at 3200 K for 4.5 ps, cooled it to 1400 K in 9 ps and then to 100 K, and relaxed it. r²SCAN at 500 eV (PAW, Γ point, dipole correction) then relaxed it for up to 12 steps, towards 0.12 eV/Å. Atoms tagged 0 stayed where the potentials put them, and those tagged 2 moved as one body. The undoped stacks' and crystalline oxides' values were calculated beforehand in the DFT code, with the same PAW files. A threshold shift is the vacuum step of a blank, which is the same stack with a layer of HfO₂, less this stack's.", "check_against_measurements": "This method missed its check: for six elements, differences between mean shifts were 0.32 V off, where 0.25 was allowed and predicting no change gives 0.44. That supports a large change's direction, and not its size. The other quantities are unchecked. No measured shift was compared for B. No measured shift was compared for Hg.", "limits": "There is no silicon channel, gate metal or fixed charge, and the layer was put at the interface by hand. The potentials have no explicit long-range electrostatics. PET-MAD's energies favour large dipoles more than r²SCAN's do, so it probably exaggerates differences between layers. The slab's free faces can set its gap. The melt's height is fixed by an assumed volume for each oxide, which the added thickness mostly repeats.", "note": "This is one small glass. Its step scatters from glass to glass by 0.6 to 1.2 V, depending on the layer, so only the mean of many is a prediction. A state's shares are as the DFT code divides it among the atoms, and another division would give other shares.", "zero_of_the_shifts": "The blank only adds HfO₂ to HfO₂, which should shift nothing, yet its vacuum step lies 0.26 ± 0.05 V from that of the stack with no layer, for an unknown cause. So the zero of these shifts is unsure by about that much, and those from the blank were mostly more negative than the measured ones.", "threshold_shift_of_all_cells_V": {"mean": -0.563, "standard_error": 0.1, "cells": 96, "mean_from_the_stack_with_no_layer": -0.303}, "r2SCAN": {"vacuum_step_hafnia_less_silica_eV": -2.604, "slab_gap_eV": 3.324, "highest_filled_state_shares": {"O": 0.89, "Si": 0.02, "Hf": 0.0, "B": 0.01, "Hg": 0.08}, "lowest_empty_state_shares": {"O": 0.47, "Si": 0.02, "Hf": 0.13, "B": 0.01, "Hg": 0.37}, "threshold_shift_V": 1.011, "largest_force_left_eV_per_angstrom": 0.084, "dopants": {"B": {"effective_coordination_number": 3.13, "oxygen_bond_angstrom": 1.388, "share_of_its_oxygens_on_Si": 0.28, "share_of_its_oxygens_on_Hf": 0.72}, "Hg": {"effective_coordination_number": 2.11, "oxygen_bond_angstrom": 2.06, "share_of_its_oxygens_on_Si": 0.5, "share_of_its_oxygens_on_Hf": 0.5}}, "Si_O_Si_bridges": 44, "oxygens_on_one_Si": 8, "O_O_bonds": 0}, "structure_from_the_learned_potentials": {"cell_angstrom": [10.5, 10.5, 29.0], "elements": "O O O Si O Si O Si O O O Si Si O Si O Si O O Si O O O Si Si O O O Si Si O Si O Si O Si O Si O Si O O Si O Si O O O O Si O O O O O O O O O O Si O Si O Si O O O O O Si O O O O O Hf O Hf Hf Hf Hf O O O O Hf O O Hf O O Hf O O Hf O O Hf O O O Hf O O O O Hf O Hf Hf O O O Hf O Hf O Hf O Hf O O Hf O O O O O O O O O O Hf Hf O Hf O Hf O O Hf O O O B Hg B O B B B O Hg O O O O O O B O", "tags": "0001011001011100000101101101110001101010100110110100101011000011010100011111211122112121222222122211211121212212221112121112222121121121221221121111111111111111111", "positions_angstrom": [[5.747, 2.725, 7.786], [1.735, 3.892, 5.817], [0.318, 4.396, 7.964], [6.197, 3.106, 9.298], [6.294, 5.914, 7.646], [3.516, 3.931, 10.868], [2.441, 4.573, 9.824], [0.259, 4.372, 6.336], [9.318, 0.576, 5.555], [7.075, 6.55, 10.058], [5.131, 6.697, 5.55], [9.55, 9.659, 10.792], [0.938, 5.035, 9.372], [2.668, 2.689, 11.494], [8.843, 1.992, 6.216], [10.344, 5.91, 5.933], [7.461, 5.685, 8.748], [9.013, 8.357, 6.195], [1.593, 8.544, 7.919], [6.879, 8.073, 10.619], [6.5, 4.325, 5.595], [5.631, 8.844, 9.918], [0.589, 1.26, 12.254], [5.953, 2.95, 6.197], [1.489, 8.127, 9.47], [6.621, 8.099, 12.207], [3.918, 0.04, 8.782], [10.449, 4.844, 10.66], [0.297, 5.205, 12.225], [4.224, 8.94, 9.148], [9.634, 3.344, 5.726], [9.035, 6.769, 6.397], [1.346, 0.962, 8.588], [1.555, 2.464, 12.662], [4.151, 4.665, 12.207], [6.416, 5.857, 6.016], [0.394, 8.842, 10.407], [2.049, 9.017, 6.437], [6.68, 1.956, 10.338], [10.226, 0.905, 8.618], [2.588, 3.976, 16.032], [4.352, 7.884, 7.889], [3.193, 3.701, 6.545], [1.071, 6.611, 9.243], [5.519, 4.587, 13.122], [0.735, 9.336, 5.579], [2.979, 8.413, 10.068], [0.718, 2.947, 18.072], [9.304, 1.963, 7.784], [6.901, 2.148, 11.948], [8.743, 6.346, 7.97], [9.842, 10.011, 7.892], [0.518, 3.723, 12.912], [4.4, 3.028, 5.632], [9.56, 6.135, 12.855], [3.531, 5.275, 7.026], [4.833, 3.69, 9.956], [4.939, 1.19, 15.048], [7.236, 1.981, 5.88], [2.794, 10.474, 6.544], [9.833, 9.723, 6.292], [7.792, 6.409, 5.442], [9.634, 0.962, 12.902], [8.427, 1.86, 12.326], [3.943, 6.858, 6.652], [9.656, 0.646, 10.1], [7.516, 4.09, 9.065], [1.689, 5.974, 12.552], [2.828, 7.73, 5.839], [3.059, 2.506, 7.667], [2.815, 0.906, 7.897], [8.235, 8.882, 10.285], [2.487, 0.271, 16.572], [9.252, 2.578, 19.752], [2.358, 0.344, 19.465], [0.434, 5.409, 17.693], [0.535, 5.588, 23.128], [6.125, 6.05, 13.258], [7.392, 1.707, 19.354], [9.872, 7.022, 16.617], [2.286, 8.253, 22.023], [7.534, 5.589, 23.128], [8.349, 5.979, 17.463], [0.095, 10.415, 18.26], [7.535, 6.842, 21.544], [0.046, 6.04, 15.01], [9.284, 8.252, 22.026], [4.064, 8.791, 18.161], [7.532, 4.118, 21.74], [5.781, 3.002, 22.03], [0.533, 9.368, 21.74], [9.282, 4.441, 23.555], [7.535, 0.337, 23.134], [7.532, 1.591, 21.552], [5.835, 1.276, 12.815], [0.534, 0.336, 23.134], [5.788, 9.69, 23.555], [2.284, 4.439, 23.558], [3.251, 1.91, 15.721], [3.774, 2.588, 17.718], [7.537, 9.37, 21.737], [7.362, 3.27, 18.009], [9.41, 3.978, 17.995], [9.002, 0.29, 16.387], [5.779, 1.634, 23.506], [2.312, 2.124, 14.033], [2.282, 6.882, 23.496], [0.662, 1.546, 19.432], [5.784, 6.884, 23.498], [4.033, 5.589, 23.126], [4.015, 1.603, 19.443], [4.03, 4.116, 21.738], [9.282, 9.688, 23.558], [9.285, 1.632, 23.506], [2.497, 4.249, 18.045], [5.676, 2.644, 19.977], [7.89, 6.777, 19.392], [2.281, 1.629, 23.509], [7.497, 9.166, 15.609], [5.781, 4.443, 23.552], [0.616, 6.644, 19.461], [5.388, 0.223, 18.78], [2.254, 5.566, 19.655], [2.282, 2.999, 22.033], [0.534, 6.841, 21.543], [4.034, 6.842, 21.542], [2.286, 9.687, 23.553], [7.045, 0.259, 14.565], [9.286, 6.882, 23.5], [0.923, 7.833, 17.654], [2.357, 2.848, 19.922], [0.534, 1.589, 21.551], [4.1, 5.56, 17.997], [2.201, 8.1, 19.855], [9.282, 3.001, 22.032], [3.971, 6.968, 19.335], [4.031, 1.59, 21.551], [5.787, 8.253, 22.024], [8.88, 8.726, 17.292], [4.036, 0.336, 23.133], [4.038, 9.369, 21.739], [9.289, 5.334, 19.718], [2.027, 9.501, 18.005], [0.534, 4.116, 21.741], [6.153, 9.255, 17.06], [6.619, 3.697, 12.34], [9.686, 6.645, 14.118], [6.258, 3.732, 16.314], [6.358, 7.387, 13.345], [9.284, 2.709, 16.345], [9.35, 1.498, 15.754], [5.922, 0.892, 14.142], [5.246, 9.574, 17.98], [5.921, 7.448, 19.746], [2.294, 5.121, 14.355], [9.773, 1.294, 14.469], [5.156, 4.001, 14.62], [6.342, 7.988, 14.55], [8.271, 0.142, 18.681], [9.344, 7.959, 19.89], [9.005, 7.696, 14.769], [9.198, 10.142, 17.71], [9.391, 9.921, 12.402]]}, "structure_after_r2SCAN": {"cell_angstrom": [10.5, 10.5, 29.0], "elements": "O O O Si O Si O Si O O O Si Si O Si O Si O O Si O O O Si Si O O O Si Si O Si O Si O Si O Si O Si O O Si O Si O O O O Si O O O O O O O O O O Si O Si O Si O O O O O Si O O O O O Hf O Hf Hf Hf Hf O O O O Hf O O Hf O O Hf O O Hf O O Hf O O O Hf O O O O Hf O Hf Hf O O O Hf O Hf O Hf O Hf O O Hf O O O O O O O O O O Hf Hf O Hf O Hf O O Hf O O O B Hg B O B B B O Hg O O O O O O B O", "tags": "0001011001011100000101101101110001101010100110110100101011000011010100011111211122112121222222122211211121212212221112121112222121121121221221121111111111111111111", "positions_angstrom": [[5.747, 2.725, 7.786], [1.735, 3.892, 5.817], [0.318, 4.396, 7.964], [6.228, 3.09, 9.28], [6.294, 5.914, 7.646], [3.506, 3.763, 10.779], [2.448, 4.514, 9.81], [0.259, 4.372, 6.336], [9.318, 0.576, 5.555], [7.058, 6.537, 10.053], [5.131, 6.697, 5.55], [9.52, 9.615, 10.703], [0.963, 5.003, 9.343], [2.688, 2.425, 11.225], [8.843, 1.992, 6.216], [10.344, 5.91, 5.933], [7.461, 5.685, 8.748], [9.013, 8.357, 6.195], [1.593, 8.544, 7.919], [6.883, 8.073, 10.559], [6.5, 4.325, 5.595], [5.616, 8.844, 9.916], [0.647, 1.032, 12.148], [5.953, 2.95, 6.197], [1.5, 8.109, 9.462], [6.727, 8.124, 12.165], [3.918, 0.04, 8.782], [10.446, 4.729, 10.577], [0.283, 4.998, 12.144], [4.215, 8.942, 9.138], [9.634, 3.344, 5.726], [9.035, 6.769, 6.397], [1.346, 0.962, 8.588], [1.654, 2.228, 12.466], [4.022, 4.344, 12.233], [6.416, 5.857, 6.016], [0.383, 8.818, 10.377], [2.049, 9.017, 6.437], [6.725, 1.928, 10.299], [10.226, 0.905, 8.618], [2.63, 3.708, 15.872], [4.352, 7.884, 7.889], [3.193, 3.701, 6.545], [1.112, 6.581, 9.278], [5.459, 4.523, 13.018], [0.735, 9.336, 5.579], [2.979, 8.411, 10.067], [0.829, 2.651, 17.88], [9.304, 1.963, 7.784], [6.979, 2.126, 11.899], [8.743, 6.346, 7.97], [9.842, 10.011, 7.892], [0.649, 3.505, 12.73], [4.4, 3.028, 5.632], [9.456, 5.819, 12.722], [3.531, 5.275, 7.026], [4.87, 3.673, 9.937], [5.09, 1.121, 14.977], [7.236, 1.981, 5.88], [2.794, 10.474, 6.544], [9.833, 9.723, 6.292], [7.792, 6.409, 5.442], [9.666, 0.867, 12.787], [8.52, 1.891, 12.285], [3.943, 6.858, 6.652], [9.629, 0.631, 10.082], [7.516, 4.09, 9.065], [1.578, 5.88, 12.584], [2.828, 7.73, 5.839], [3.059, 2.506, 7.667], [2.815, 0.906, 7.897], [8.226, 8.857, 10.138], [2.577, -0.019, 16.338], [9.367, 2.277, 19.554], [2.454, 0.033, 19.221], [0.534, 5.125, 17.521], [0.652, 5.244, 22.916], [5.816, 6.06, 12.791], [7.511, 1.457, 19.126], [9.952, 6.71, 16.44], [2.403, 7.909, 21.811], [7.65, 5.245, 22.916], [8.43, 5.689, 17.302], [0.185, 10.085, 18.071], [7.652, 6.498, 21.332], [-0.224, 5.476, 14.903], [9.401, 7.908, 21.814], [4.146, 8.453, 17.928], [7.649, 3.774, 21.528], [5.898, 2.658, 21.818], [0.65, 9.024, 21.528], [9.399, 4.097, 23.343], [7.652, -0.007, 22.922], [7.649, 1.247, 21.34], [5.978, 1.184, 12.759], [0.651, -0.008, 22.922], [5.906, 9.346, 23.343], [2.401, 4.095, 23.345], [3.312, 1.665, 15.54], [3.86, 2.3, 17.528], [7.654, 9.026, 21.525], [7.432, 3.114, 17.89], [9.507, 3.699, 17.83], [9.166, -0.099, 16.156], [5.896, 1.29, 23.294], [2.472, 1.902, 13.807], [2.399, 6.538, 23.283], [0.762, 1.229, 19.214], [5.901, 6.54, 23.286], [4.15, 5.245, 22.914], [4.12, 1.278, 19.223], [4.147, 3.772, 21.526], [9.399, 9.344, 23.346], [9.402, 1.288, 23.294], [2.593, 3.942, 17.885], [5.777, 2.314, 19.769], [7.994, 6.494, 19.184], [2.398, 1.285, 23.296], [7.595, 8.861, 15.43], [5.898, 4.099, 23.34], [0.731, 6.349, 19.255], [5.436, -0.108, 18.542], [2.362, 5.259, 19.467], [2.399, 2.655, 21.821], [0.65, 6.497, 21.33], [4.151, 6.498, 21.33], [2.403, 9.343, 23.341], [7.081, -0.025, 14.464], [9.403, 6.538, 23.288], [1.047, 7.532, 17.397], [2.465, 2.525, 19.721], [0.651, 1.245, 21.339], [4.244, 5.222, 17.834], [2.305, 7.784, 19.644], [9.399, 2.657, 21.82], [4.083, 6.655, 19.127], [4.148, 1.246, 21.338], [5.904, 7.909, 21.812], [8.94, 8.393, 17.154], [4.153, -0.008, 22.921], [4.155, 9.025, 21.527], [9.4, 5.049, 19.542], [2.131, 9.2, 17.755], [0.651, 3.772, 21.528], [6.258, 8.9, 16.882], [6.626, 3.657, 12.308], [9.582, 6.257, 14.0], [6.319, 3.685, 16.235], [6.326, 7.263, 13.152], [9.297, 2.318, 16.332], [9.425, 1.176, 15.635], [6.042, 0.743, 14.062], [5.325, 9.238, 17.761], [6.023, 7.162, 19.562], [2.271, 4.919, 14.274], [9.858, 1.147, 14.35], [5.238, 4.107, 14.581], [6.432, 7.621, 14.448], [8.357, -0.109, 18.431], [9.469, 7.654, 19.687], [9.122, 7.437, 14.617], [9.293, 9.812, 17.516], [9.298, 9.854, 12.306]]}, "run_times": ["melt and quench of 2 cells with the learned potential PET-MAD, 64 runs (163 atoms): 2,008 to 6,392 s each on 4 vCPUs (AMD EPYC, Intel Xeon).", "r²SCAN relaxation, 120 runs (163 atoms): 135 to 1,587 s each on 16 vCPUs (AMD EPYC, Intel Xeon).", "HSE06 single point, 3 runs (163 atoms): 745 to 1,022 s each on 16 vCPUs (Intel Xeon)."]}